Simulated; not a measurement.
{"formula": "La6SbAs5", "space_group": "C2/m", "property": "orbital make-up of the electronic states", "method": {"name": "r²SCAN+rVV10, with Löwdin's projections of the states", "program": "our DFT code", "known_error": "In our tests on 61 crystals, our DFT code and VASP agreed within 0.05 eV on a centre and 1 point on a share nine times in ten, but another choice of orbitals often changes a share by 10 to 60% of itself, and typically moves a centre by 0.1 eV, or by 0.3 for an early metal's d and 0.7 for a metal's p."}, "notes": ["Our DFT code projects the states on free atoms' orbitals, made orthogonal by Löwdin's method, and our own script averages over energy, so counts and shares are approximate.", "A shell's centre is the mean energy of the middle 80% of its filled states, over all its element's atoms, and its marks are the means around their 10% and 90% points. Its count includes its share of the bonds, so a formally empty shell has one too.", "Energies are from the Fermi level, and states are counted down to −12 eV, or −17 for La 5d, Sb 5s, Sb 5p, As 4s and As 4p. A shell may have gaps between its marks, so its centre is a mean and needn't be a level. Weight in a distant band can pull a mark far out, and the centre too.", "Densities of states are of both spins, and are converged to about 5%, except beside narrow peaks and in dips. Those at the Fermi level are averaged over about 0.1 eV, so beside a steep edge they take in its tail.", "The rest of the states lies in shells that aren't named, such as most elements' outer s, or in no orbital, as between the atoms. Most metals' empty p shells aren't projected on, so their neighbours' counts and shares take in part of that weight.", "The d shell of La is wide enough to take in part of the neighbours' states, so its weight in the filled states and at the Fermi level can be too high.", "The f shell of La is empty in the free atom, so its count is mixed in from other states, and its weight in the filled states and at the Fermi level depends much on the projection.", "These states are calculated without spin–orbit coupling, which would split Sb 5p."], "caution": "The crystal's structure or ground state is in some doubt; see the notes after the results.", "structure": {"cell": {"a": 7.641, "b": 13.228, "c": 7.636, "beta": 109.47}, "sites": [["La", "4i", 0.2574, 0, 0.745], ["La", "8j", 0.2439, 0.3287, 0.7457], ["Sb", "2a", 0, 0, 0], ["As", "2d", 0, 0.5, 0.5], ["As", "4g", 0, 0.3332, 0], ["As", "4h", 0, 0.1648, 0.5]], "relaxed_in": "r²SCAN+rVV10", "starting_structure": "a calculated one from the Alexandria database"}, "values": {"filled_shells": {"La 5d": {"electrons_per_atom": 1.9, "centre_eV": null, "lower_mark_eV": null, "upper_mark_eV": -0.9}, "La 4f": {"electrons_per_atom": 0.2, "centre_eV": -1.17, "lower_mark_eV": -4.0, "upper_mark_eV": -0.4}, "Sb 5s": {"electrons_per_atom": 1.5, "centre_eV": -8.27, "lower_mark_eV": -8.7, "upper_mark_eV": -8.0}, "Sb 5p": {"electrons_per_atom": 3.8, "centre_eV": -1.46, "lower_mark_eV": -3.7, "upper_mark_eV": -0.6}, "As 4s": {"electrons_per_atom": 1.6, "centre_eV": -9.6, "lower_mark_eV": -10.3, "upper_mark_eV": -9.3}, "As 4p": {"electrons_per_atom": 3.9, "centre_eV": -1.65, "lower_mark_eV": -3.2, "upper_mark_eV": -0.8}}, "states_at_the_fermi_level_per_eV_per_atom": 0.029, "mean_states_per_eV_per_atom_in_ranges_from_the_fermi_level": {"−1.5 to 0 eV": 0.93, "−0.3 to 0 eV": 0.071, "0 to 0.3 eV": 0.043, "0 to 1.5 eV": 0.23}, "shares_at_the_fermi_level_percent": {"As 4p": 38, "La 5d": 35, "Sb 5p": 13, "La 4f": 12, "the rest": 2}, "states_at_the_fermi_level_per_eV_per_atom_of_its_element": {"La 5d": 0.02, "La 4f": 0.007, "Sb 5s": 0.0, "Sb 5p": 0.044, "As 4s": 0.0, "As 4p": 0.026}}, "ground_state": {"method": "r²SCAN+rVV10", "program": "our DFT code", "energy_above_hull_meV_per_atom": 14, "magnetic_order": "none"}, "notes_on_the_results": {"notes": ["Part of La 5d lies far down, among the s bands, which pull its lower mark down to −8.3 eV, and can pull its centre too, which comes out at −2.20 eV, so neither is given as a value.", "Within 1.5 eV of the Fermi level the density of states, per eV and atom and averaged over about 0.1 eV, is highest (2.67) at −1.45 eV. It stays above half of that from −1.83 to −1.18 eV, which reaches beyond those 1.5 eV. Within 1.5 eV of the Fermi level it is lowest (0.021) at +0.05 eV.", "The remaining notes are on the crystal's structure and ground state.", "The ground state's bands, in r²SCAN+rVV10, touch or overlap only slightly, and that functional can close a real gap."]}, "run_times": {"this_property": ["Our DFT code, r²SCAN+rVV10 single point with density of states (12 atoms, 180 k-points, 1,089-point k-mesh for the density of states): 2.0 min on 16 vCPUs (Intel Xeon)."]}}